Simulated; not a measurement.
{"formula": "HfRuRhGe", "space_group": "I-4m2", "property": "plasma frequency and Fermi velocity", "method": {"name": "r²SCAN", "program": "The DFT code and BoltzTraP2 26.3.1", "known_error": "In our tests on 28 metals, its plasma frequencies missed the measured ones by 13% in the median and were mostly too high, most of all in the magnets Fe and FeSn, at 1.7 and 2.6 times the measured."}, "notes": ["BoltzTraP2 interpolated the bands from 301 irreducible k-points. The sums over the Fermi surface are at 300 K, without spin–orbit coupling. The plasma frequency is Drude's, unscreened. All electrons are taken to have one mean free path λ, which isn't calculated. Correlations that make electrons heavier are left out."], "caution": "Some of these results are doubtful; see the notes after them.", "values": {"plasma_frequency_eV": 4.76, "rms_fermi_velocity_1e5_m_per_s": 7.29, "resistivity_times_mean_free_path_1e-16_ohm_m2": 16.0, "lowest_plasma_frequency_eV": 1.91, "highest_plasma_frequency_eV": 7.78, "resistivity_times_mean_free_path_along_best_axis_1e-16_ohm_m2": 5.94, "resistivity_times_mean_free_path_along_worst_axis_1e-16_ohm_m2": 102}, "structure": {"cell": {"a": 4.202, "c": 6.897}, "sites": [["Hf", "2a", 0, 0, 0], ["Ru", "2c", 0, 0.5, 0.25], ["Rh", "2d", 0, 0.5, 0.75], ["Ge", "2b", 0, 0, 0.5]], "relaxed_in": "r²SCAN", "starting_structure": "a calculated one from the Alexandria database"}, "ground_state": {"method": "r²SCAN", "program": "dft", "energy_above_hull_meV_per_atom": 91, "magnetic_order": "none"}, "notes_on_the_results": {"notes": ["The plasma frequency is 1.91 eV in the ab plane and 7.78 along c, with a root mean square of 4.76. On their own k-mesh, these sums have 0.25 states per eV and atom at the Fermi level.", "The resistivity times λ is 102 × 10⁻¹⁶ Ω m² in the ab plane and 5.94 along c, with a harmonic mean of 16.0.", "Its free electrons move almost only along one direction. Such a metal often opens a gap by a Peierls distortion, which needs a larger cell or less symmetry than the relaxation allows."]}, "run_times": {"this_property": ["r²SCAN single point with band energies, 3 runs (4 atoms, 800 k-points): from 13 s (bands at 114 k-points) to 32 s (bands at 320 k-points) on 4 vCPUs, summing to 64 s.", "BoltzTraP2, band interpolation and Boltzmann transport, 2 runs (4 atoms): 8 s (3 bands, 114 irreducible k-points) and 12 s (4 bands, 301 irreducible k-points) on 4 vCPUs (Intel Xeon).", "Together these used 5.6 vCPU-minutes."]}}